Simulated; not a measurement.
{"formula": "Ge2SiS4", "space_group": "P2_1/c", "property": "band gap under pressure", "method": {"name": "r²SCAN+rVV10, from cells of slightly less and more volume with the shape and atoms relaxed, at 0 K", "program": "dft", "known_error": "In our tests of r²SCAN on nine mostly stiff crystals without moments, the gap's dE/d ln V was on average 1.0 eV from the measured one and its dE/dP 7 meV per GPa, though a soft crystal's error per GPa can be many times that."}, "notes": ["Its molecules, chains or layers are only weakly bound to one another, so the modulus, and any slope per GPa, is rough.", "The remaining notes are on the crystal's structure and ground state.", "The gap in r²SCAN+rVV10 is typically 20 to 30% too narrow, by our tests."], "structure": {"cell": {"a": 8.015, "b": 8.38, "c": 10.923, "beta": 117.37}, "sites": [["Ge", "4e", 0.0347, 0.1679, 0.2803], ["Ge", "4e", 0.4754, 0.747, 0.9026], ["Si", "4e", 0.1997, 0.7179, 0.5298], ["S", "4e", 0.0659, 0.1902, 0.6043], ["S", "4e", 0.1939, 0.6237, 0.7101], ["S", "4e", 0.2487, 0.5411, 0.4064], ["S", "4e", 0.4319, 0.6296, 0.0857]], "relaxed_in": "r²SCAN+rVV10", "starting_structure": "a guess, made by putting other elements into another crystal's structure, and relaxing or resizing it with learned potentials"}, "values": {"gap_slope_with_pressure_meV_per_GPa": -118, "gap_slope_with_log_volume_eV": 1.98, "least_direct_gap_slope_with_log_volume_eV": 1.78, "hydrostatic_bulk_modulus_GPa": 16.8}, "ground_state": {"method": "r²SCAN+rVV10", "program": "dft", "energy_above_hull_meV_per_atom": 56, "band_gap_eV": 2.5, "magnetic_order": "none"}, "notes_on_the_results": {"notes": ["With 2% less and more volume (steps of 0.02 in ln V), and the shape and atoms relaxed, the pressure changes by +0.36 and −0.31 GPa, which is a bulk modulus of 16.8 GPa. Each 1% of volume changes a by 0.35%, b by 0.46% and c by 0.17%, and the angles too.", "The r²SCAN+rVV10 gap changes by −41 meV when squeezed and by +38 meV when stretched, so dE/d ln V is 1.98 eV and dE/dP is −118.3 meV per GPa.", "The least direct gap changes by −36 meV when squeezed and by +35 meV when stretched, so its dE/d ln V is 1.78 eV and its dE/dP is −106.0 meV per GPa."]}, "run_times": {"this_property": ["r²SCAN+rVV10 relaxation in a fixed cell, 9 runs (28 atoms, 60 k-points): from 25 s (3 steps) to 55 s (8 steps) on 16 vCPUs (AMD EPYC), summing to 5.9 min.", "r²SCAN+rVV10 single point with band energies, 3 runs (28 atoms, 16 k-points, bands at 44 k-points): 14 to 19 s each on 16 vCPUs (AMD EPYC), summing to 49 s.", "Together these used 1.8 vCPU-hours."]}}